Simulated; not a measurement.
{"subject": "A step of wet etching: the Ge–O bond of Ge(OH)₃–OSiH₃, attacked in water by F⁻, with 6 further water molecules", "context": "The cluster is a free molecule that stands for one site of SiGe's oxide, with no lattice to hold it. The etchant is met in ammonium fluoride and buffered HF. Clusters and etchants are crossed systematically, so this needn't be a workable etch, and one step's rate isn't a film's etch rate.", "cluster_smiles": "[OH][Ge:1]([OH])([OH])[O:2][SiH3]", "etchant_smiles": "[F-:3]", "numbered_atoms": "1 is the centre, 2 leaves it, and 3 or an atom like it attacks. Protons on N, O, S and halogens are free to move, so the names are of the starting forms.", "total_charge": -1, "method": {"search": "A learned potential (OrbMol-v2), with a correction for the solvent that we fitted to DFT, searched at random for the complexes, intermediates and saddles, with protons passing directly or by way of the other molecules. It kept only paths on which the named etchant breaks the named bond, though a water may bind the centre too, and which leave the cluster's other bonds whole. So an attack by another of the molecules, on another bond or on a capping group may be faster. Most of that search ran on a quicker network that we taught to copy the potential, which then refined the lowest. All structures are closed shells, so no path by way of radicals, or of the solid's own electrons and holes, was searched.", "structures_and_vibrations": "B3LYP-D4 in PySCF, in a C-PCM continuum of water with SMD's radii (but at least 2 Å for metals), then converged the lowest candidates, followed each saddle downhill to both its ends by relaxations in short steps, and gave the vibrations, by differences of its forces. Its basis is def2-SVP on H to F, and def2-TZVP on heavier atoms without the main groups' f functions, with diffuse functions on N, chalcogens and halogens. Every structure, vibration and energy here is from DFT or beyond. ", "energies": "Final energies are single points by PySCF, in the def2-TZVPD basis with density fitting, in SMD's continuum of water at 25 °C, with SMD18's radii for Br and I and at least 2 Å for each metal. Elements past Kr have def2's scalar-relativistic core potentials, and there is no other relativity, no spin–orbit coupling and no counterpoise correction. The second continuum is C-PCM, with 1.2 times the van der Waals radii (1.32 Å for H, and at least 2.4 Å for metals) and no surface tensions. The values in a vacuum are on the same structures. There most ions with two or more negative charges don't bind their last electrons, which only the basis holds in. CCSD(T) is a composite estimate of its basis limit in a vacuum, with ωB97M-V's solvation energy added: Hartree–Fock in quadruple zeta, MP2's correlation extrapolated from triple and quadruple zeta (both by PySCF), and Psi4's DLPNO-CCSD(T) less its local MP2 in triple zeta, with its normal cut-offs, but for a tight one on pairs and looser ones on triples. The bases are jun-cc-pV(n+d)Z for H, B to F and Al to Cl, cc-pwCVnZ for the d block, and aug-cc-pwCVnZ less its highest diffuse shell for the heavier p block, with core potentials from Cu on. The d block's outer cores and the heavier p block's d shells are correlated, and other cores are frozen. On 14 small reactions of ours, the local approximation was 0.014 eV (0.6% of their mean size) from canonical CCSD(T) on average, and at most 0.04 eV (3%), and bound every complex a little too weakly.", "charges_and_bond_orders": "Charges, Wiberg's bond orders (both in intrinsic atomic orbitals) and frontier levels are ωB97M-V's in SMD. Atoms are numbered by their lines in that point's own structure, and angles are in degrees.", "free_energies": "A free energy adds to each method's energy the zero-point and thermal terms of a rigid rotor and harmonic oscillator, with Grimme's free-rotor entropy for soft modes, at 1 mol/L. Each state is the lowest arrangement that was found for it, with no symmetry number or entropy of conformers, so values are for one bond. Changes of conformer and of hydrogen bonds, the moves of protons away from an intermediate's centre or within the reactants' and products' complexes, and a metal's uptake of water are all taken to be fast.", "barriers_and_rates": "The barrier is the largest rise in free energy along the path, from the separate reactants, their complex, or any intermediate that is reached before that rise's top. B3LYP-D4, with estimated thermal terms, judges which minima off the path are so reached. But where such a minimum seemed deep enough to raise the barrier, and its way in lay within about 30 kJ/mol of that top, ωB97M-V at 25 °C settles it for all methods. Every method's barrier is along the path that is lowest by ωB97M-V, which needn't be its own lowest. Rates are Eyring's, with no tunnelling or recrossing. The continuum is that of pure water at 25 °C at every temperature, which is a rough stand-in for a hot or concentrated bath, and its own entropy is counted in the energy. Bringing molecules together costs a gas's entropy here, so a barrier from the separate reactants probably grows too fast with temperature, by roughly 15 kJ/mol in 100 K, and these rates give no reliable activation energy."}, "known_errors": "These calculations missed their check against measurements, in every method. On 31 measured rates of molecules in water, ωB97M-V's barriers are 13 kJ/mol (17%) off on average, which is over a hundredfold in rate. It orders 49 of 53 clearly different pairs of molecules' rates rightly, but its differences are about as far off as the measured ones are large. Against 19 etch rates of Si, Ge and their compounds, each taken as one site's barrier, it's 27 kJ/mol (30%) off, and orders only 16 of 21 clear pairs rightly, so it doesn't predict selectivities. Its 22 activation energies are 30 kJ/mol (51%) too low on average. No molecule tested an oxidation, fluoride's attack on Si, or any bond of Si or Ge but Si–O, and nothing tested HfO₂, ZrO₂, a low-k film or any III–V compound but AlN. In our own tests, three new searches in place of the one, with an earlier and less thorough way of following them up, moved 102 barriers by 4 kJ/mol (6%) on average, 13 of them by over 10, and by at most 26. Converging and vibrating the structures again in a triple-zeta basis on every atom moved 21 smaller cases' barriers by 1.2 kJ/mol (1.4%) on average, and by at most 4. The forces leave out the grid's response. Adding it, on a finer grid, moved 34 structures' free energies by 0.3 kJ/mol on average (0.4% of a typical barrier), and by at most 3.", "separate_reactants": {"about": "The zero of every level is the cluster alone at 1 mol/L, and the etchant together with its waters at 1 mol/L, each in the continuum. The etchant's waters are arranged as in a further search, for forms with fewer hydrogen bonds, whose softer vibrations lower the free energy. ", "cluster": {"centre": "Ge2", "centre's_charge": 1.8, "centre's_neighbours": [{"atoms": "Ge2–O5", "group": "O(Si), which leaves", "length_ang": 1.762, "bond_order": 0.74, "charge": -0.98, "hydrogen_bonds_accepted": 0}, {"atoms": "Ge2–O1", "group": "OH", "length_ang": 1.772, "bond_order": 0.78, "charge": -0.86, "hydrogen_bonds_accepted": 0, "angle_from_the_leaving_atom": 102}, {"atoms": "Ge2–O3", "group": "OH", "length_ang": 1.771, "bond_order": 0.78, "charge": -0.87, "hydrogen_bonds_accepted": 0, "angle_from_the_leaving_atom": 113}, {"atoms": "Ge2–O4", "group": "OH", "length_ang": 1.771, "bond_order": 0.78, "charge": -0.87, "hydrogen_bonds_accepted": 0, "angle_from_the_leaving_atom": 112}], "highest_filled_eV": -11.138, "lowest_empty_eV": 0.47, "imaginary_modes_counted_as_real_per_cm": ["2i"]}, "etchant_with_its_waters": {"molecules": "F⁻ + 6 H₂O", "highest_filled_eV": -11.14, "imaginary_modes_counted_as_real_per_cm": ["4i"]}}, "mechanism": "associative: the centre takes a new group, and the bond breaks afterwards", "lowest_path_found": [{"point": "the reactants' complex", "molecules": "GeSiH₆O₄ + F⁻ + 6 H₂O", "free_energy_at_25_C_kJ_per_mol": {"ωB97M-V": 18.8, "PBE0-D3(BJ)": 9.1, "r²SCAN-D4": 6.4, "LC-ωPBE-D3(BJ)": 23.0, "ωB97M-V in C-PCM": 9.0}, "energy_without_thermal_terms_by_ωB97M-V_kJ_per_mol": -73.5, "centre": "Ge2", "centre's_charge": 1.77, "centre's_neighbours": [{"atoms": "Ge2–O5", "group": "O(Si), which leaves", "length_ang": 1.774, "bond_order": 0.73, "charge": -0.98, "hydrogen_bonds_accepted": 0}, {"atoms": "Ge2–O1", "group": "OH", "length_ang": 1.773, "bond_order": 0.78, "charge": -0.86, "hydrogen_bonds_accepted": 1, "angle_from_the_leaving_atom": 110}, {"atoms": "Ge2–O3", "group": "OH", "length_ang": 1.773, "bond_order": 0.77, "charge": -0.87, "hydrogen_bonds_accepted": 1, "angle_from_the_leaving_atom": 108}, {"atoms": "Ge2–O4", "group": "OH", "length_ang": 1.761, "bond_order": 0.82, "charge": -0.89, "hydrogen_bonds_accepted": 0, "angle_from_the_leaving_atom": 105}]}, {"point": "saddle 1", "what": "Between the two ends of its descents, Ge2–F7 forms.", "unstable_mode_per_cm": "126i", "that_mode_mostly_changes": ["Ge2–F7"], "free_energy_at_25_C_kJ_per_mol": {"ωB97M-V": 43.7, "PBE0-D3(BJ)": 42.6, "r²SCAN-D4": 32.9, "LC-ωPBE-D3(BJ)": 53.2, "ωB97M-V in C-PCM": 27.8}, "energy_without_thermal_terms_by_ωB97M-V_kJ_per_mol": -50.7, "centre": "Ge2", "centre's_charge": 1.74, "centre's_neighbours": [{"atoms": "Ge2–O5", "group": "O(Si), which leaves", "length_ang": 1.811, "bond_order": 0.64, "charge": -0.98, "hydrogen_bonds_accepted": 1}, {"atoms": "Ge2–O1", "group": "OH", "length_ang": 1.768, "bond_order": 0.79, "charge": -0.89, "hydrogen_bonds_accepted": 0, "angle_from_the_leaving_atom": 103}, {"atoms": "Ge2–O3", "group": "OH", "length_ang": 1.778, "bond_order": 0.78, "charge": -0.87, "hydrogen_bonds_accepted": 0, "angle_from_the_leaving_atom": 100}, {"atoms": "Ge2–O4", "group": "OH", "length_ang": 1.777, "bond_order": 0.77, "charge": -0.85, "hydrogen_bonds_accepted": 1, "angle_from_the_leaving_atom": 98}, {"atoms": "Ge2–F7", "group": "F", "length_ang": 2.492, "bond_order": 0.15, "charge": -0.69, "hydrogen_bonds_accepted": 2, "angle_from_the_leaving_atom": 172}]}, {"point": "intermediate 1", "what": "an adduct", "molecules": "GeSiH₆O₄F⁻ + 6 H₂O", "free_energy_at_25_C_kJ_per_mol": {"ωB97M-V": 14.9, "PBE0-D3(BJ)": 15.3, "r²SCAN-D4": 5.2, "LC-ωPBE-D3(BJ)": 25.0, "ωB97M-V in C-PCM": -2.7}, "energy_without_thermal_terms_by_ωB97M-V_kJ_per_mol": -84.6, "centre": "Ge2", "centre's_charge": 1.75, "centre's_neighbours": [{"atoms": "Ge2–O5", "group": "O(Si), which leaves", "length_ang": 1.888, "bond_order": 0.54, "charge": -1.0, "hydrogen_bonds_accepted": 1}, {"atoms": "Ge2–O1", "group": "OH", "length_ang": 1.801, "bond_order": 0.71, "charge": -0.86, "hydrogen_bonds_accepted": 1, "angle_from_the_leaving_atom": 94}, {"atoms": "Ge2–O3", "group": "OH", "length_ang": 1.807, "bond_order": 0.72, "charge": -0.88, "hydrogen_bonds_accepted": 0, "angle_from_the_leaving_atom": 91}, {"atoms": "Ge2–O4", "group": "OH", "length_ang": 1.818, "bond_order": 0.68, "charge": -0.84, "hydrogen_bonds_accepted": 1, "angle_from_the_leaving_atom": 90}, {"atoms": "Ge2–F7", "group": "F", "length_ang": 1.867, "bond_order": 0.48, "charge": -0.66, "hydrogen_bonds_accepted": 0, "angle_from_the_leaving_atom": 177}]}, {"point": "saddle 2", "what": "Between the two ends of its descents, Ge2–O5 breaks.", "unstable_mode_per_cm": "98i", "that_mode_mostly_changes": ["Ge2–O5"], "free_energy_at_25_C_kJ_per_mol": {"ωB97M-V": 68.6, "PBE0-D3(BJ)": 60.9, "r²SCAN-D4": 51.9, "LC-ωPBE-D3(BJ)": 77.5, "ωB97M-V in C-PCM": 53.3}, "energy_without_thermal_terms_by_ωB97M-V_kJ_per_mol": -29.8, "centre": "Ge2", "centre's_charge": 1.8, "centre's_neighbours": [{"atoms": "Ge2–O5", "group": "O(Si), which leaves", "length_ang": 2.718, "bond_order": 0.1, "charge": -1.04, "hydrogen_bonds_accepted": 3}, {"atoms": "Ge2–O1", "group": "OH", "length_ang": 1.769, "bond_order": 0.78, "charge": -0.85, "hydrogen_bonds_accepted": 1, "angle_from_the_leaving_atom": 86}, {"atoms": "Ge2–O3", "group": "OH", "length_ang": 1.759, "bond_order": 0.81, "charge": -0.88, "hydrogen_bonds_accepted": 0, "angle_from_the_leaving_atom": 85}, {"atoms": "Ge2–O4", "group": "OH", "length_ang": 1.775, "bond_order": 0.77, "charge": -0.84, "hydrogen_bonds_accepted": 1, "angle_from_the_leaving_atom": 69}, {"atoms": "Ge2–F7", "group": "F", "length_ang": 1.777, "bond_order": 0.59, "charge": -0.6, "hydrogen_bonds_accepted": 0, "angle_from_the_leaving_atom": 166}]}, {"point": "the products' complex", "molecules": "GeH₄O₄F⁻ + SiH₄O + 5 H₂O", "free_energy_at_25_C_kJ_per_mol": {"ωB97M-V": 30.7, "PBE0-D3(BJ)": 30.0, "r²SCAN-D4": 20.5, "LC-ωPBE-D3(BJ)": 39.5, "ωB97M-V in C-PCM": 13.9}, "energy_without_thermal_terms_by_ωB97M-V_kJ_per_mol": -63.5, "centre": "Ge2", "centre's_charge": 1.75, "centre's_neighbours": [{"atoms": "Ge2–O5", "group": "OH(Si), which leaves", "length_ang": 3.84, "bond_order": 0, "charge": -0.92, "hydrogen_bonds_accepted": 1}, {"atoms": "Ge2–O1", "group": "OH", "length_ang": 1.891, "bond_order": 0.55, "charge": -0.83, "hydrogen_bonds_accepted": 2}, {"atoms": "Ge2–O3", "group": "OH", "length_ang": 1.808, "bond_order": 0.72, "charge": -0.89, "hydrogen_bonds_accepted": 0}, {"atoms": "Ge2–O4", "group": "OH", "length_ang": 1.796, "bond_order": 0.72, "charge": -0.85, "hydrogen_bonds_accepted": 1}, {"atoms": "Ge2–F7", "group": "F", "length_ang": 1.88, "bond_order": 0.47, "charge": -0.66, "hydrogen_bonds_accepted": 0}, {"atoms": "Ge2–O9", "group": "OH", "length_ang": 1.822, "bond_order": 0.68, "charge": -0.85, "hydrogen_bonds_accepted": 1}]}], "barrier": {"at_25_C_kJ_per_mol": {"ωB97M-V": 68.6, "PBE0-D3(BJ)": 60.9, "r²SCAN-D4": 51.9, "LC-ωPBE-D3(BJ)": 77.5, "ωB97M-V in C-PCM": 56.0}, "range_over_the_methods_kJ_per_mol": 25.6, "that_range_as_percent_of_ωB97M-V's_barrier": 37, "by_ωB97M-V_it_runs": "from the separate reactants to saddle 2", "its_parts_by_ωB97M-V_kJ_per_mol": {"energy_in_a_vacuum": -128.3, "the_continuum": 98.5, "zero_point_energy": 21.7, "thermal_enthalpy": -12.8, "minus_T_times_entropy": 89.4}, "the_same_rise_by_the_structures'_B3LYP-D4_kJ_per_mol": 62.6}, "rates": [{"celsius": 25, "barrier_by_ωB97M-V_kJ_per_mol": 68.6, "log10_of_the_rate_per_second_with_1_mol_per_L_of_etchant": {"ωB97M-V": 0.8, "PBE0-D3(BJ)": 2.1, "r²SCAN-D4": 3.7, "LC-ωPBE-D3(BJ)": -0.8, "ωB97M-V in C-PCM": 3.0}, "log10_of_the_dilute_rate_constant_from_the_separate_reactants_by_ωB97M-V_L_per_mol_s": 0.8}, {"celsius": 80, "barrier_by_ωB97M-V_kJ_per_mol": 84.0, "log10_of_the_rate_per_second_with_1_mol_per_L_of_etchant": {"ωB97M-V": 0.4, "PBE0-D3(BJ)": 1.6, "r²SCAN-D4": 2.9, "LC-ωPBE-D3(BJ)": -0.9, "ωB97M-V in C-PCM": 2.7}}], "net_reaction": {"about": "That bond's reaction with the neutral reagent, between separate molecules in the continuum with no explicit water, each at 1 mol/L but for water, which is pure. Against eight measured equilibria, ωB97M-V's net reactions are 28 kJ/mol (109%) too favourable for the four in which HF replaces a borate's OH, and 6 (47%) off on average for the rest. Against the NBS tables (Wagman et al., J. Phys. Chem. Ref. Data 11, Suppl. 2, 1982), ωB97M-V in SMD hydrates a lone HF 14 kJ/mol (43%) too weakly, and a water 4 kJ/mol (16%) too strongly, which by itself makes the side with HF too high.", "smiles": "F + [OH][Ge]([OH])([OH])[O][SiH3] >> O[SiH3] + [OH][Ge]([OH])([OH])[F]", "free_energy_at_25_C_kJ_per_mol": {"ωB97M-V": -21.6, "PBE0-D3(BJ)": -20.3, "r²SCAN-D4": -24.2, "LC-ωPBE-D3(BJ)": -19.8, "CCSD(T)": -17.1, "ωB97M-V in C-PCM": -17.2}, "energy_without_thermal_terms_by_ωB97M-V_kJ_per_mol": -16.5}, "other_saddles_or_held_points": {"about": "These are the structures' own B3LYP-D4 energies, with no thermal terms, above the reactants' complex. None is on the paths above.", "list": [{"between": ["intermediate 1", "an adduct"], "is_a_saddle": true, "energy_kJ_per_mol": 41.1, "changing_bonds_ang": ["Ge–O 2.62"]}, {"between": ["the products' complex", "an adduct"], "is_a_saddle": true, "energy_kJ_per_mol": 60.5, "changing_bonds_ang": ["Ge–O 2.57"]}, {"between": ["intermediate 1", "an adduct"], "is_a_saddle": true, "energy_kJ_per_mol": 65.6, "changing_bonds_ang": ["O–H 1.42", "O–H 1.07", "O–H 1.26", "O–H 1.17"]}, {"between": ["the reactants' complex", "an adduct"], "is_a_saddle": true, "energy_kJ_per_mol": 66.4, "changing_bonds_ang": ["Ge–F 2.27"]}, {"between": ["an adduct", "an adduct"], "is_a_saddle": true, "energy_kJ_per_mol": 67.9, "changing_bonds_ang": ["O–H 1.21", "O–H 1.21"]}, {"between": ["the products' complex", "an adduct"], "is_a_saddle": true, "energy_kJ_per_mol": 79.7, "changing_bonds_ang": ["Ge–O 2.08", "O–H 1.21", "O–H 1.21"]}, {"between": ["an adduct", "an adduct"], "is_a_saddle": true, "energy_kJ_per_mol": 83.4, "changing_bonds_ang": ["O–H 1.48", "O–H 1.05", "O–H 1.17", "O–H 1.50", "O–H 1.04", "O–H 1.26"]}]}, "starts_in_the_search": 9092, "series": ["Ge–OSiH₃, with OH or F on the centre, in which what changes is the number of F groups on the centre", "Ge(OH)₃–OSiH₃ with each etchant"], "structures_ang": {"the separate cluster": ["O 1.865 -1.162 -1.121", "Ge 0.266 -0.451 -0.840", "O -0.191 0.815 -1.991", "O -1.086 -1.580 -1.021", "O 0.420 0.152 0.808", "Si -0.483 0.978 1.921", "H 1.944 -1.561 -2.004", "H 0.478 1.516 -2.065", "H -0.996 -2.368 -0.460", "H -0.630 2.396 1.510", "H 0.240 0.899 3.210", "H -1.827 0.366 2.054"], "the reactants' complex": ["O -0.413 1.900 -0.317", "Ge 0.837 1.076 0.631", "O 0.620 -0.683 0.700", "O 2.422 1.491 -0.016", "O 0.840 1.705 2.290", "Si 0.503 1.074 3.779", "F -1.746 -1.510 0.116", "O 1.925 -1.947 -1.453", "O -0.196 0.907 -2.956", "O 2.464 0.580 -2.583", "O -0.771 -1.745 -2.365", "O -2.810 0.854 0.211", "O -2.325 -2.226 2.604", "H -1.336 1.573 -0.105", "H -0.315 -0.984 0.488", "H 2.513 1.203 -0.962", "H -0.801 0.363 3.768", "H 0.444 2.207 4.730", "H 1.564 0.125 4.197", "H 1.562 -1.564 -0.624", "H 2.264 -1.162 -1.932", "H -0.332 1.344 -2.087", "H -0.472 -0.029 -2.795", "H 1.521 0.751 -2.853", "H 3.026 0.952 -3.279", "H -1.201 -1.690 -1.476", "H 0.167 -1.944 -2.151", "H -3.431 0.968 -0.524", "H -2.491 -0.088 0.147", "H -1.918 -1.531 3.142", "H -2.113 -1.971 1.672"], "saddle 1": ["O 0.676 -1.437 0.517", "Ge -0.660 -0.943 -0.530", "O -1.190 -2.218 -1.650", "O -0.726 0.754 -1.055", "O -2.081 -0.909 0.592", "Si -3.538 -1.676 0.638", "F 1.073 -1.125 -2.312", "O 1.300 0.700 2.108", "O -1.785 2.837 0.373", "O 3.433 -1.313 -1.217", "O 1.544 1.437 -2.373", "O 3.103 1.199 -0.048", "O -1.361 1.081 2.476", "H -1.668 0.309 1.954", "H -0.485 -2.266 -2.324", "H 0.078 1.066 -1.548", "H -4.326 -1.408 -0.591", "H -4.271 -1.151 1.815", "H -3.368 -3.144 0.784", "H 1.720 0.500 2.957", "H 0.960 -0.702 1.118", "H -1.403 2.118 -0.187", "H -1.154 3.570 0.302", "H 2.521 -1.319 -1.623", "H 3.426 -2.039 -0.576", "H 1.495 0.458 -2.524", "H 2.125 1.512 -1.581", "H 3.285 0.281 -0.360", "H 2.465 1.090 0.687", "H -1.537 1.834 1.864", "H 0.348 0.905 2.316"], "intermediate 1": ["O -0.008 -1.034 1.760", "Ge 1.533 -0.837 0.850", "O 2.719 -2.200 0.819", "O 1.971 0.766 0.112", "O 0.790 -1.402 -0.791", "Si 0.873 -2.826 -1.592", "F 2.302 -0.192 2.425", "O 0.621 2.948 0.917", "O -2.888 0.541 -0.016", "O -0.047 3.095 -1.755", "O -1.335 1.371 2.158", "O -0.938 0.451 -1.949", "O -2.317 -2.060 0.625", "H -2.328 -2.584 -0.190", "H 3.281 -2.162 1.609", "H 1.743 0.752 -0.832", "H 0.549 -3.983 -0.716", "H -0.124 -2.786 -2.694", "H 2.213 -3.060 -2.193", "H 1.182 3.597 1.367", "H -0.715 -1.471 1.228", "H -2.404 0.923 0.754", "H -2.221 0.557 -0.748", "H 0.152 3.187 -0.794", "H -0.818 3.662 -1.908", "H -0.695 2.026 1.801", "H -0.839 0.520 2.117", "H -0.287 -0.161 -1.535", "H -0.545 1.352 -1.896", "H -2.628 -1.159 0.354", "H 1.207 2.171 0.713"], "saddle 2": ["O -0.116 -0.290 1.891", "Ge 1.547 0.085 1.417", "O 2.582 -1.298 1.085", "O 1.839 1.554 0.464", "O 0.698 -0.214 -1.148", "Si 1.647 -0.823 -2.310", "F 2.167 0.682 2.972", "O -0.342 3.407 0.594", "O -3.379 0.927 -0.240", "O 1.075 -3.493 0.577", "O -1.137 1.699 -1.570", "O -2.034 1.748 2.077", "O -1.014 -1.849 -0.114", "H -1.899 -1.862 -0.506", "H 2.053 -2.119 0.879", "H 1.515 1.283 -0.427", "H 3.053 -0.326 -2.212", "H 1.715 -2.315 -2.273", "H 1.165 -0.459 -3.678", "H -0.967 2.916 1.179", "H -0.573 -0.884 1.239", "H -2.581 1.147 -0.791", "H -3.427 -0.041 -0.242", "H 1.405 -3.957 -0.207", "H 0.239 -3.061 0.281", "H -0.866 2.383 -0.921", "H -0.455 0.978 -1.460", "H -2.606 1.463 1.327", "H -1.350 1.044 2.118", "H -0.444 -1.215 -0.659", "H 0.487 2.889 0.659"], "the products' complex": ["O -1.188 0.623 -1.080", "Ge -0.607 -1.156 -0.808", "O -2.301 -1.754 -1.008", "O 0.041 -0.797 0.829", "O -2.599 1.660 0.879", "Si -3.739 0.746 1.651", "F -0.034 -2.931 -0.577", "O 4.194 -0.998 -0.026", "O 0.505 -1.035 -2.246", "O 2.660 0.587 -1.786", "O 0.094 1.831 1.764", "O 2.281 -1.982 1.769", "O 0.813 2.487 -0.845", "H 1.587 1.963 -1.145", "H -2.312 -2.721 -0.931", "H 0.021 0.152 1.099", "H -4.333 1.607 2.701", "H -3.136 -0.456 2.284", "H -4.801 0.301 0.713", "H 3.675 -0.438 -0.642", "H -1.659 0.707 -1.923", "H 0.900 -1.907 -2.411", "H -2.112 1.254 0.098", "H 1.896 0.001 -2.023", "H 3.106 0.781 -2.624", "H -0.872 1.940 1.647", "H 0.470 2.188 0.926", "H 2.414 -1.632 2.663", "H 1.444 -1.555 1.449", "H 0.060 1.871 -1.015", "H 3.532 -1.339 0.618"]}, "run_times": ["search by a learned potential (OrbMol-v2) plus a model of solvation (31 atoms): 850 s on 32 vCPUs (Intel Xeon).", "convergence of saddles, with the descents to their ends, by B3LYP-D4 in C-PCM water, in PySCF, 10 runs (31 atoms): 383 to 1,138 s each on 16 vCPUs (AMD EPYC, Intel Xeon).", "relaxation of the lowest candidates by B3LYP-D4 in C-PCM water, in PySCF, 3 runs (31 atoms): 473 to 884 s each on 16 vCPUs (AMD EPYC).", "vibrations by B3LYP-D4 in C-PCM water, in PySCF, 5 runs (31 atoms): 549 to 1,178 s each on 32 vCPUs (AMD EPYC, Intel Xeon).", "def2-TZVPD single points in PySCF, in four functionals in SMD water, and in ωB97M-V also in C-PCM and a vacuum, 9 runs (31 atoms): 657 to 1,317 s each on 8 vCPUs (AMD EPYC, Intel Xeon).", "search by a learned potential (OrbMol-v2) plus a model of solvation, 2 runs (12 to 19 atoms): 72 to 645 s each on 16 vCPUs (AMD EPYC).", "relaxation of the lowest candidates by B3LYP-D4 in C-PCM water, in PySCF, 5 runs (2 to 19 atoms): 12 to 307 s each on 4 vCPUs (AMD EPYC, Intel Xeon).", "vibrations by B3LYP-D4 in C-PCM water, in PySCF, 4 runs (2 to 12 atoms): 7 to 275 s each on 4 vCPUs (AMD EPYC).", "vibrations by B3LYP-D4 in C-PCM water, in PySCF (19 atoms): 385 s on 16 vCPUs (AMD EPYC).", "search by a learned potential (OrbMol-v2) plus a model of solvation, 3 runs (2 to 8 atoms): 11 to 182 s each on 4 vCPUs (AMD EPYC).", "def2-TZVPD single points in PySCF, in four functionals in SMD water, and in ωB97M-V also in C-PCM and a vacuum, 5 runs (2 to 19 atoms): 11 to 246 s each on 4 vCPUs (AMD EPYC)."]}